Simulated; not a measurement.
{"formula": "Rb2TcBr4F2", "space_group": "C2/m", "property": "magnetic ground state among collinear orders", "method": {"name": "r²SCAN+rVV10", "program": "dft", "known_error": "On insulators without a U in our tests, it told rightly whether a magnet has a net moment or is an antiferromagnet in 124 of 135, missed measured ordered moments by 0.4 μB on average, and gave an order to 9 of 22 that really have none. Its competing phases and elements may have used any of our builds. Put on one zero, their energies agreed within 0.13 meV per atom in nine of ten, but about one magnetic run in fifty ended in another state."}, "notes": ["The moments are spins alone, and a site's is that within a sphere whose radius is about 0.4 of its atom's shortest bond. That holds only a third to three quarters of a 4d or 5d ion's spin.", "Without a U, the gap in r²SCAN+rVV10 of a compound with moments on an open d shell can be several times too narrow."], "caution": "Some of these results are doubtful; see the notes after them.", "structure": {"cell": {"a": 11.96, "b": 7.269, "c": 7.258, "beta": 127.48}, "sites": [["Rb", "4i", 0.2503, 0, 0.807], ["Tc", "2a", 0, 0, 0], ["Br", "8j", 0.0357, 0.2447, 0.2781], ["F", "4i", 0.1991, 0, 0.1405]], "relaxed_in": "r²SCAN+rVV10", "starting_structure": "a calculated one from the Alexandria database"}, "values": {"magnetic_order": "antiferromagnetic", "kind_of_order_is_decided_in_this_method": true, "net_moment_μB_per_formula_unit": 0.0, "site_moments_μB": {"Tc": [1.65, -1.65], "F": [0.1, -0.1]}, "list_of_orders": [{"order": "the ground state's order (spins opposed in half of the Tc–Tc pairs at 6.99 Å and all at 7.26 Å)", "energy_meV_per_magnetic_atom": -6.3}, {"order": "spins opposed in half of the Tc–Tc pairs at 6.99 Å and half at 7.26 Å", "energy_meV_per_magnetic_atom": -4.1}, {"order": "spins opposed in all of the Tc–Tc pairs at 6.99 Å and none at 7.26 Å", "energy_meV_per_magnetic_atom": -1.3}, {"order": "parallel spins", "energy_meV_per_magnetic_atom": 0}]}, "ground_state": {"method": "r²SCAN+rVV10", "program": "dft", "energy_above_hull_meV_per_atom": 47}, "notes_on_the_results": {"notes": ["By their coarse meshes of k-points, the list's energies can be several meV off.", "Spins are opposed in half of the Tc–Tc pairs at 6.99 Å and in all at 7.26 Å. The spins form alternating (1 1 −1) layers, 5.1 Å apart. With its spins parallel, the net moment is 3.00 μB per formula unit, which counts the spin outside the spheres too.", "This is the lowest state found from seven collinear starts. The list's distances and energies, per Tc, are from rougher runs with fewer k-points, on the structure relaxed from parallel spins. With the full k-points, and relaxed only where that promised a gain, this state lies 6.4 meV per Tc below parallel spins. Relaxing this order promised next to no gain, so its structure is the one to which the parallel start relaxed. The list leaves out the state without moments, which lies at +1552."]}}